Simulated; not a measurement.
{"formula": "TaV2", "space_group": "Fd-3m", "property": "relaxed structure and formation energy", "method": {"name": "r²SCAN", "program": "dft", "known_error": "On alloys and other crystals with few anions or none in our tests, it missed measured formation enthalpies by 0.05 eV per atom and volumes by 1.5% on average. Its competing phases and elements may have used any of our builds. Put on one zero, their energies agreed within 0.13 meV per atom in nine of ten, but about one magnetic run in fifty ended in another state."}, "notes": ["A learned potential took the relaxation's first steps, and DFT finished it. No distortion of lower symmetry was looked for, except any that an order of spins or orbitals brings, so the crystal may be unstable against one.", "The values with spin–orbit coupling rest on a further run, with no atom moved. All the others leave it out.", "The hull is built from a list of measured and predicted phases of these elements, in the same method. Most of those were relaxed by a learned potential and then loosely by DFT, which in a few left the potential's cell as it was.", "In our tests the cohesive energies of 22 transition metals missed by 0.4 eV per atom on average, and a compound carries its elements' errors in proportion.", "The states at the Fermi level are averaged over about 0.1 eV.", "The formation energy is relative to bcc Ta and bcc V.", "A real form can lie above another if it is made at high pressure or temperature. DFT can also misrank two forms, as r²SCAN puts rutile above anatase, and hcp Co above bcc."], "caution": "Some of these results are doubtful; see the notes after them.", "values": {"formation_energy_eV_per_atom": -0.122, "energy_above_hull_meV_per_atom": 15, "cohesive_energy_eV_per_atom": 5.89, "band_gap_eV": 0.0, "states_at_fermi_level_per_eV_per_atom": 1.72, "unenhanced_sommerfeld_coefficient_mJ_per_K2_per_mol_of_atoms": 4.04, "density_g_per_cm3": 10.5, "volume_Å3_per_atom": 14.91, "magnetic_order": "none", "formation_energy_with_spin_orbit_eV_per_atom": -0.129, "band_gap_with_spin_orbit_eV": 0.0, "states_at_fermi_level_with_spin_orbit_per_eV_per_atom": 1.39, "dimensions_of_bonding": 3, "is_polar": false, "nearest_neighbours_Å": {"V–V": 2.51, "Ta–V": 2.94}, "neighbours": {"Ta": "12 V at 2.94 Å and 4 Ta at 3.07 Å", "V": "6 V at 2.51 Å and 6 Ta at 2.94 Å [icosahedron]"}, "lowest_mixture_of_other_formulas": [{"formula": "Ta6V7", "space_group": "R-3m", "share_of_atoms": 0.722, "formation_energy_eV_per_atom": -0.092, "structure_is_from": "OQMD"}, {"formula": "V", "share_of_atoms": 0.278}], "energy_above_that_mixture_meV_per_atom": -56}, "measured": ["Measured at an unlisted temperature: a = 7.160 Å (Vestnik Moskovskogo Universiteta, Khimiya 11, 696, 1970; COD 1527465). The relaxed volume is 2.5% smaller.", "The measured bulk modulus is 194 GPa, at room temperature (quoted by Agosta, thesis, 2006).", "The measured isotropic shear modulus is 47.8 GPa, in a sample about 4% below the theoretical density, at 10 K, by resonant ultrasound spectroscopy, on a polycrystal (Foster, thesis, 2001).", "The measured isotropic Poisson's ratio is 0.375, at 300 K, by resonant ultrasound spectroscopy, on a polycrystal (Foster, thesis, 2001).", "The measured Debye temperature is 295 K, from ultrasonic measurements (assessed by Agosta et al., 2006).", "Measured: band gap 0 eV (C-15, a metal, no gap).", "Measured: volume 15.29 Å³/atom (diffraction)."], "structure": {"origin_choice": 2, "cell": {"a": 7.099}, "sites": [["Ta", "8a", 0.125, 0.125, 0.125], ["V", "16d", 0.5, 0.5, 0.5]], "relaxed_in": "r²SCAN", "before_relaxation": {"source": "a measured one from the Crystallography Open Database", "space_group": "Fd-3m", "origin_choice": 2, "cell": {"a": 7.16}, "sites": [["Ta", "8a", 0.125, 0.125, 0.125], ["V", "16d", 0.5, 0.5, 0.5]]}}, "notes_on_the_results": {"notes": ["The crystal lies 15 meV per atom above another structure of this formula, one built by analogy in space group P6_3/mmc. That structure has a formation energy of −0.136 eV per atom and 14.9 Å³ per atom, and is listed with 12 atoms in its primitive cell. On its own mesh of k-points, that structure's gap is zero in r²SCAN.", "The relaxed crystal is itself among the listed phases, one from the Materials Project, and the Materials Project or the COD lists a sample in its space group.", "No lower state came from starting with parallel or opposed spins. The first, coarse run had moments, which died in the relaxation.", "Spin–orbit coupling's change in the states at the Fermi level is so large that it may come from a sharp peak in the density of states, and is then unreliable."]}, "run_times": {"relaxation_and_ground_state": ["r²SCAN single point, 12 runs: from 4 s (6 atoms, 5×5×5 k-mesh, spin-polarised) to 24 s (12 atoms, 256 k-points, spin-polarised, light settings) on 4 vCPUs, summing to 2.2 min.", "r²SCAN relaxation, 2 runs (6 atoms, 432 k-points, spin-polarised, 2 steps): 6 to 8 s each on 4 vCPUs (Intel Xeon).", "r²SCAN single point with band energies (6 atoms, 8×8×8 k-mesh, bands at 96 k-points): 6 s on 4 vCPUs (Intel Xeon).", "r²SCAN single point with density of states (6 atoms, 6×6×6 k-mesh, 12×12×12 k-mesh for the density of states): 10 s on 4 vCPUs (Intel Xeon).", "r²SCAN+SOC single point with density of states (6 atoms, 6×6×6 k-mesh, 12×12×12 k-mesh for the density of states): 16 s on 16 vCPUs (Intel Xeon).", "Together these used 15 vCPU-minutes."]}}